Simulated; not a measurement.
{"formula": "LiTa3O8", "space_group": "C2/c", "property": "point defect", "of": {"defect": "Mn on Li's site"}, "method": {"name": "DD-RSH-CAM supercell at one k-point, with the atoms held where r²SCAN left them after a search in PBEsol, and corrected for its size", "program": "VASP 6.6.1, with our DFT code for the band gap and the permittivities, and pydefect 0.10.1 for the correction", "known_error": "Only four levels of V to Ni in semiconductors were checked, which were 0.5 eV from measured ones on average and up to 1.2."}, "notes": ["Charges from +6 to 0 were calculated, in a supercell of 96 atoms whose images lie 10.1 Å apart. There, at one mean-value k-point, away from Γ, VASP relaxed 38 defect structures with PBEsol, and then, with r²SCAN, the best at each charge that the defect held. A relaxation stops, often at its first step in the second functional, once it is predicted to gain under 4 meV more in the first or 8 meV in the second, and that gain is counted. One that runs out of steps may have up to 50 meV left. The size correction (after Kumagai and Oba) uses a static permittivity of 24 to 30 by axis.", "The remaining notes are on the crystal's structure and ground state.", "In a wide-gap oxide of Ti, V, Nb, Ta, Mo or W, the gap in r²SCAN is typically 0 to 15% below the measured edge of absorption, by our tests."], "caution": "Some of these results are doubtful; see the notes after them.", "values": {"stable_charges": null, "transition_levels": null}, "structure": {"cell": {"a": 9.429, "b": 11.566, "c": 5.045, "beta": 90.94}, "sites": [["Li", "4e", 0, 0.1572, 0.25], ["Ta", "4e", 0, 0.6692, 0.25], ["Ta", "8f", 0.2406, 0.0868, 0.7463], ["O", "8f", 0.1166, 0.3219, 0.0754], ["O", "8f", 0.1167, 0.1969, 0.6048], ["O", "8f", 0.1325, 0.4365, 0.5817], ["O", "8f", 0.1461, 0.0491, 0.064]], "relaxed_in": "r²SCAN", "starting_structure": "a measured one from the Crystallography Open Database"}, "ground_state": {"method": "r²SCAN", "program": "our DFT code", "energy_above_hull_meV_per_atom": 0, "magnetic_order": "none"}, "notes_on_the_results": {"notes": ["VASP then ran DD-RSH-CAM on seven of the defect's structures and on the perfect cell, with the atoms held. Those are the states that were stable in r²SCAN or might become so, with any other spin that lay lowest in PBEsol but that neither of the two could hold, and the hybrid hasn't tested any other charge. The valence-band top is the perfect cell's highest level, moved by r²SCAN's step from its k-point to the true top, and the gap of 6.1 eV is DD-RSH-CAM's by our DFT code. These values leave out spin–orbit coupling, which narrows the ground state's gap by 0.03 eV. DD-RSH-CAM's share of exact exchange falls from 100% at short range to 21% at long range, which is the inverse of the crystal's electronic permittivity, and is half way between at 0.3 Å. Where a band edge is made of d levels whose shell isn't full, DD-RSH-CAM's gap can be far too wide: by 1 to 3 eV in the monoxides from MnO to NiO (Liu et al., 2020, J. Phys.: Condens. Matter 32, 015502). In our tests it is 0.7 eV too wide in TiO₂, whose shell is empty, and in LiCoO₂, whose cobalt has no moment, it is 6.5 eV where HSE06 gives 4.2.", "Its levels in DD-RSH-CAM aren't settled, since at a charge of 0 a carrier has a wide orbital, which in so small a cell gains up to 0.4 eV too much by exchange with itself.", "Counting from the valence-band top, the study from r²SCAN's energies, in HSE06's gap of 4.9 eV, has (+5/+3) at 0.35 eV; (+3/+2) at 1.90 eV; (+2/+1) at 2.38 eV; (+1/0) not settled. That puts (+5/+3) 4.59 eV, (+3/+2) 3.04 eV and (+2/+1) 2.56 eV below HSE06's conduction-band bottom.", "These further numbers aren't settled. By DD-RSH-CAM's own states, at +6, +5, +4, +3, +2, +1 and 0, (+5/+2) lies 1.12 eV above the valence-band top, (+2/+1) lies 2.13 eV above the valence-band top and (+1/0) lies 0.32 eV below the conduction-band bottom. The energy of so spread an electron depends on the cell. At its one k-point, the perfect crystal's lowest empty level lies 0.00 eV above the conduction-band bottom, and the electron gains up to 0.37 eV by exchange with itself.", "The remaining notes are on the crystal's structure and ground state.", "The crystal's relaxation moved far from the starting structure."]}, "run_times": {"this_property": ["Our DFT code, r²SCAN DFPT permittivity and Born charges with their ground state (24 atoms, 36 k-points, further k-points of its own for the field's response): 11 s on 16 vCPUs (AMD EPYC).", "Our DFT code, RPA@r²SCAN dielectric matrix at one q-point with its ground state (24 atoms, 2 k-points, 1,147 empty bands, 150 eV screening cutoff): 28 s on 16 vCPUs (AMD EPYC).", "Our DFT code, DD-RSH-CAM single point (24 atoms, 24 k-points): 82 s on 16 vCPUs (AMD EPYC).", "Our DFT code, DD-RSH-CAM's screened stand-in single point with band energies (24 atoms, 24 k-points, bands at 3 k-points): 2.3 min on 16 vCPUs (AMD EPYC).", "Our DFT code, r²SCAN single point (24 atoms, 36 k-points): 11 s on 4 vCPUs (AMD EPYC).", "Our DFT code, HSE06 single point with band energies (24 atoms, 24 k-points, bands at 3 k-points): 90 s on 16 vCPUs (AMD EPYC).", "Our DFT code, r²SCAN single point with band energies (24 atoms, 90 k-points, bands at 4 k-points): 9 s on 16 vCPUs (AMD EPYC).", "Our DFT code, r²SCAN DFPT Γ-point phonons, permittivity and Born charges with their ground state (24 atoms, 36 k-points, further k-points of its own for the field's response): 46 s on 16 vCPUs (AMD EPYC).", "pydefect, finite-size charge corrections, 43 runs: 1 to 4 s each on 4 vCPUs, summing to 1.7 min.", "Its runs, timed or not, include those on the perfect crystal, and the semilocal search for the defect's structures."]}}